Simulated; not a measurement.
{"formula": "HfZrPd6", "space_group": "P6_3/mmc", "property": "electric field gradients and quadrupole couplings", "method": {"name": "r²SCAN", "program": "dft", "known_error": "In our tests on 74 crystals, 83 quadrupole couplings of various elements lay typically 10% from the measured ones, and within 25% four times in five, though small ones can be far off."}, "notes": ["Spin–orbit coupling is left out, which can move the gradients at and beside Hf. In our tests it moved some heavy elements' by next to nothing, and Bi's in Bi₂Se₃ by over half."], "caution": "Some of these results are doubtful; see the notes after them.", "values": {"sites": null}, "structure": {"cell": {"a": 5.633, "c": 9.251}, "sites": [["Hf", "2c", "1/3", "2/3", 0.25], ["Zr", "2a", 0, 0, 0], ["Pd", "6g", 0.5, 0, 0], ["Pd", "6h", 0.8304, 0.6608, 0.25]], "relaxed_in": "r²SCAN", "starting_structure": "a calculated one, made by putting other elements into a structure from the Materials Project or the Crystallography Open Database and relaxing it with the learned potential PET-OMat"}, "ground_state": {"method": "r²SCAN", "program": "dft", "energy_above_hull_meV_per_atom": 0, "magnetic_order": "none"}, "notes_on_the_results": {"notes": ["The gradients are for atoms at rest. Vzz is the tensor's principal value of largest size, in 10²¹ V/m², and η its asymmetry. C_Q is the size of eQVzz/h, for ¹⁷⁷Hf, which has spin 7/2 and Q = +3370 mb (Stone, IAEA, INDC(NDS)-0833, 2021). A site's number counts its element's sites in the structure's order. None is given as a value, since a gradient at Hf didn't settle.", "The gradient at Hf didn't settle, since its Vzz of about −0.21 changes by 0.07 on a coarser mesh of k-points.", "Vzz at other sites: Zr −4.22, Pd1 −10.7, Pd2 +6.96.", "At another element's site that isn't called unsure, a coarser mesh of k-points may change the gradient by up to a quarter, or by 0.04 × 10²¹ V/m² where it is small."]}, "run_times": {"this_property": ["r²SCAN single point with electric field gradients (16 atoms, 1,008 k-points): 19 s on 16 vCPUs (Intel Xeon).", "r²SCAN single point with electric field gradients (16 atoms, 486 k-points): 70 s on 4 vCPUs (Intel Xeon).", "Together these used 9.7 vCPU-minutes."]}}